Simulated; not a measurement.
{"formula": "Cs2Ag2ZrS4", "space_group": "P4_2/mcm", "property": "band gap", "method": {"name": "HSE06, without phonons or spin–orbit coupling, but for the values that name the coupling", "program": "dft", "known_error": "In our tests on nine compounds of Cu with an early transition metal, HSE06 was usually too wide, by 0.3 eV on average, and in two such oxides of Ag it was within 0.25."}, "values": {"band_gap_eV": 3.08, "gap_type": "indirect", "valence_top_at": "M", "conduction_bottom_at": "Γ", "least_direct_gap_eV": 3.6, "least_direct_gap_at": "M", "band_gap_with_spin_orbit_eV": 3.07}, "structure": {"cell": {"a": 6.102, "c": 13.761}, "sites": [["Cs", "4i", 0.2705, 0.2705, 0], ["Ag", "4e", 0, 0.5, 0.25], ["Zr", "2b", 0, 0, 0.25], ["S", "8o", 0.2279, 0.2279, 0.3528]], "relaxed_in": "r²SCAN+rVV10", "starting_structure": "a guess, made by putting other elements into another crystal's structure, and relaxing or resizing it with learned potentials"}, "ground_state": {"method": "r²SCAN+rVV10", "program": "dft", "energy_above_hull_meV_per_atom": 1, "band_gap_eV": 2.48, "magnetic_order": "none"}, "notes_on_the_results": {"notes": ["The gap with spin–orbit coupling is HSE06's, less the 0.01 eV that the coupling takes from the gap in r²SCAN on this structure."]}, "run_times": {"this_property": ["HSE06 single point with band energies (18 atoms, 16 k-points, bands at 5 k-points): 11 s on 16 vCPUs (AMD EPYC).", "r²SCAN single point, 2 runs (18 atoms): 13 s (16 k-points) and 28 s (72 k-points) on 4 vCPUs (Intel Xeon).", "r²SCAN single point with band energies (18 atoms, 16 k-points, bands at 30 k-points): 12 s on 16 vCPUs (Intel Xeon).", "r²SCAN single point with band energies, 2 runs (18 atoms, 16 k-points): 14 s (bands at 13 k-points) and 17 s (bands at 6 k-points) on 4 vCPUs (Intel Xeon).", "r²SCAN+SOC single point with band energies (18 atoms, 16 k-points, with a search for the band edges over many further k-points): 22 s on 16 vCPUs (Intel Xeon).", "Together these used 17 vCPU-minutes.", "Of these, the runs added for a study of the band edges with spin–orbit coupling (methods run: r²SCAN, r²SCAN+SOC) used 14 vCPU-minutes.", "A calculation may also rest on runs that weren't added for it."]}}